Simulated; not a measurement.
{"formula": "K2PuCl6", "space_group": "P-1", "property": "Raman spectrum", "method": {"name": "harmonic modes at Γ, from force constants by displacements in r²SCAN+rVV10, and Raman tensors by perturbation theory in PBEsol, with Placzek's formula for a powder's areas at 532 nm and 300 K, off resonance", "program": "The DFT code, with our own scripts for the modes, their symmetries and their areas", "known_error": "In our tests on 11 magnets with a gap, ten of them with a U, half of 62 measured Raman lines were met within 1.2%, and nine in ten within 3.8%."}, "notes": ["Strongest means of largest area. Widths aren't calculated, and a narrow line may stand taller.", "At third order the DFT code takes a magnet only in a GGA without a U, whose gap is usually far too narrow, and the response may then be several times too large. So the lines' areas, the permittivity and any longitudinal frequency are unsettled, and nothing that rests on them counts as a value.", "Only a few kinds of bond are examined in naming a mode's motion, so it may also stretch others.", "Scattering by magnons is left out.", "Wavevectors q are in the reciprocal axes of the conventional cell.", "The vibrations are calculated without spin–orbit coupling, which can shift them with such heavy atoms.", "We haven't tested the vibrations of any compound of Np, Pu, Am or Cm against measurement.", "The remaining notes are on the crystal's structure and ground state.", "The crystal's structure is within 0.1 Å of space group C2/m.", "A real form can lie above another if it is made at high pressure or temperature. DFT can also misrank two forms, as r²SCAN puts rutile above anatase, and hcp Co above bcc.", "A partly filled 5f shell has several states in r²SCAN, and a calculation can end in one that is up to 0.1 eV per atom above the lowest, with another gap and another ranking of the magnetic orders. An order of the 5f electrons can distort a crystal far more here than it really does: in our tests it strained a cubic one by 3.5%.", "r²SCAN puts the filled 5f levels of plutonium too high and the empty ones too low, so the real gap may be much wider than r²SCAN's, as it was by 1.5 to 2 eV in our tests of three dioxides.", "r²SCAN+rVV10 can choose the wrong magnetic order, or give one to a crystal that really has none."], "caution": "Some of these results are doubtful; see the notes after them.", "values": {"lines_allowed_by_symmetry": 12, "strongest_line_cm-1": null, "strongest_line_percent_of_area": null, "strongest_line_efficiency_1e-9_per_cm_per_sr": null, "total_efficiency_1e-9_per_cm_per_sr": null, "lines": [{"frequency_cm-1": 8, "symmetry": "Ag", "area_percent_of_strongest": null, "kinetic_energy_and_motion": "Cl 87%; turns PuCl₆ groups"}, {"frequency_cm-1": 45, "symmetry": "Ag", "area_percent_of_strongest": null, "kinetic_energy_and_motion": "Cl 91%; turns PuCl₆ groups"}, {"frequency_cm-1": 72, "symmetry": "Ag", "area_percent_of_strongest": null, "kinetic_energy_and_motion": "Cl 92%; turns PuCl₆ groups"}, {"frequency_cm-1": 83, "symmetry": "Ag", "area_percent_of_strongest": null, "kinetic_energy_and_motion": "K 92%"}, {"frequency_cm-1": 83, "symmetry": "Ag", "area_percent_of_strongest": null, "kinetic_energy_and_motion": "K 80%, Cl 20%"}, {"frequency_cm-1": 101, "symmetry": "Ag", "area_percent_of_strongest": null, "kinetic_energy_and_motion": "K 76%, Cl 24%"}, {"frequency_cm-1": 128, "symmetry": "Ag", "area_percent_of_strongest": null, "kinetic_energy_and_motion": "Cl 99%; bends PuCl₆ groups"}, {"frequency_cm-1": 143, "symmetry": "Ag", "area_percent_of_strongest": null, "kinetic_energy_and_motion": "Cl 92%; bends PuCl₆ groups"}, {"frequency_cm-1": 149, "symmetry": "Ag", "area_percent_of_strongest": null, "kinetic_energy_and_motion": "Cl 87%; bends PuCl₆ groups"}, {"frequency_cm-1": 245, "symmetry": "Ag", "area_percent_of_strongest": null, "kinetic_energy_and_motion": "Cl 100%; stretches Pu–Cl antisymmetrically"}, {"frequency_cm-1": 249, "symmetry": "Ag", "area_percent_of_strongest": null, "kinetic_energy_and_motion": "Cl 100%; stretches Pu–Cl antisymmetrically"}, {"frequency_cm-1": 303, "symmetry": "Ag", "area_percent_of_strongest": null, "kinetic_energy_and_motion": "Cl 100%; stretches Pu–Cl symmetrically"}], "optical_modes_by_where_symmetry_allows_them": {"Raman": "12Ag", "infrared": "12Au"}, "mean_electronic_permittivity_in_PBEsol": null}, "structure": {"cell": {"a": 7.044, "b": 7.065, "c": 7.301, "alpha": 90.16, "beta": 118.62, "gamma": 119.75}, "sites": [["K", "2i", 0.487, 0.2503, 0.7214], ["Pu", "1a", 0, 0, 0], ["Cl", "2i", 0.0047, 0.802, 0.7042], ["Cl", "2i", 0.0826, 0.337, 0.8374], ["Cl", "2i", 0.4979, 0.2024, 0.2909]], "relaxed_in": "r²SCAN+rVV10", "starting_structure": "a measured one from the Crystallography Open Database"}, "ground_state": {"method": "r²SCAN+rVV10", "program": "dft", "energy_above_hull_meV_per_atom": 9, "magnetic_order": "ferromagnetic", "kind_of_order_is_decided_in_this_method": false}, "notes_on_the_results": {"notes": ["Its lines under 50 cm⁻¹ aren't counted among the strongest, in the shares or in the efficiencies. They lie close to the laser's own line, and their areas go nearly as the inverse square of an unsure frequency. As calculated, and in percent of the strongest line above 50 cm⁻¹, those areas are 316 at 8 and 2 at 45 cm⁻¹.", "By the unsettled areas, the line of largest area above 50 cm⁻¹, at 303 cm⁻¹ and of symmetry Ag, has an efficiency of 1717 × 10⁻⁹ per cm and steradian, and 27% of the area of all the lines above 50 cm⁻¹. Together, they have 6276 × 10⁻⁹ per cm and steradian.", "The line at 149 cm⁻¹ is 85% as strong as the strongest, so a small error could make them change places.", "In the vibration at 303 cm⁻¹, with the largest move of an atom taken as 0.1 Å, the first-order changes of length include +0.10 Å for Pu–Cl (2.59 Å long) and −0.02 to 0.00 Å for K–Cl (3.14 to 3.64 Å long, and changing most at 3.24).", "For the three strongest lines above 50 cm⁻¹ by the unsettled areas, the sites with at least 15% of the kinetic energy are: Cl1 (35%), Cl3 (34%) and Cl2 (31%) in the Ag line at 303 cm⁻¹; Cl1 (32%), Cl3 (30%) and Cl2 (25%) in the Ag line at 149 cm⁻¹; Cl2 (40%), Cl3 (30%) and Cl1 (29%) in the Ag line at 128 cm⁻¹. An element's sites are numbered in the structure's order.", "With a least direct gap of only 0.32 eV in PBEsol, the Raman strengths are rough, and in our test a gap of 1.2 eV gave ZnO the wrong strongest line. They grow fast as a gap narrows, so any error in the gap shows in them, and a laser of 2.33 eV that is near the real gap, or above it, gives other strengths, by resonance.", "The lowest frequency is too near zero to tell whether the crystal would distort, since for such a vibration a real one under 20 cm⁻¹ can't be told from an imaginary one.", "Its harmonic spectrum, by frozen waves, has a mode of 40i cm⁻¹ at q = (0, 1/2, 1/2), so the crystal may distort at 0 K, and all of this is for the undistorted structure.", "The remaining notes are on the crystal's structure and ground state.", "Its volume ends 6% smaller than in the measured structure from which it began, which is beyond the usual error.", "The crystal's relaxation began in space group C2/m with 9 atoms in the primitive cell, and didn't keep that symmetry.", "The crystal lies 9 meV per atom above another structure of this formula, one from Alexandria in space group P2_1/c.", "The ground state's moments on plutonium are the spins alone, without the orbital moments that spin–orbit coupling brings. The real moments on plutonium, and their order, may be quite different, or they may vanish.", "The magnetic order is undecided, since the lowest states are too close to rank with confidence. The spins lie 7.1 Å or more apart and hardly couple, so they would be paramagnetic at all but the lowest temperatures.", "The gap depends on the order: in r²SCAN+rVV10 and on the same k-points, another state, with opposed spins and no net moment, has a gap that is 0.06 eV wider."]}, "run_times": {"this_property": ["r²SCAN+rVV10 finite-difference Γ-point phonons with their ground state, with its SCF unconverged, 2 runs (9 atoms, spin-polarised): 6.2 min (108 k-points) and 13 min (7×7×7 k-mesh) on 16 vCPUs.", "r²SCAN+rVV10 finite-difference Γ-point phonons with their ground state, 2 runs (9 atoms, spin-polarised): 68 min (108 k-points) and 2.7 h (7×7×7 k-mesh) on 16 vCPUs.", "PBEsol single point, 2 runs (spin-polarised): 28 s (9 atoms, 48 k-points) and 73 s (18 atoms, 24 k-points) on 4 vCPUs (Intel Xeon).", "PBEsol single point, 2 runs (spin-polarised): 21 s (9 atoms, 168 k-points) and 60 s (18 atoms, 90 k-points) on 16 vCPUs (Intel Xeon).", "PBEsol DFPT Raman tensors and χ⁽²⁾ with their ground state (9 atoms, 4×4×4 k-mesh, spin-polarised): 8.8 min on 16 vCPUs (Intel Xeon).", "PBEsol single point with band energies, 2 runs (9 atoms, 168 k-points, spin-polarised): 20 s (bands at 246 k-points) and 35 s (bands at 37 k-points) on 16 vCPUs.", "Together these used 70 vCPU-hours."]}}